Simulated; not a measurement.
{"formula": "BaMg2Hf2O7", "space_group": "I4/mmm", "property": "band gap", "method": {"name": "HSE06, without phonons or spin–orbit coupling, but for the values that name the coupling", "program": "dft"}, "notes": ["The change that spin–orbit coupling makes to the gap is from HSE06 made self-consistent with it.", "Coordinates of k are in the reciprocal axes of the conventional cell."], "values": {"band_gap_eV": 5.22, "gap_type": "indirect", "valence_top_at": "zone-boundary point k = (0.5, 0.5, 0.5)", "conduction_bottom_at": "Γ", "least_direct_gap_eV": 5.67, "least_direct_gap_at": "Γ", "band_gap_with_spin_orbit_eV": 5.2, "least_direct_gap_with_spin_orbit_eV": 5.56}, "structure": {"cell": {"a": 4.163, "c": 17.52}, "sites": [["Ba", "2a", 0, 0, 0], ["Mg", "4d", 0, 0.5, 0.25], ["Hf", "4e", 0, 0, 0.3823], ["O", "2b", 0, 0, 0.5], ["O", "4e", 0, 0, 0.2631], ["O", "8g", 0, 0.5, 0.1223]], "relaxed_in": "r²SCAN", "starting_structure": "a calculated one from the Alexandria database"}, "ground_state": {"method": "r²SCAN", "program": "dft", "energy_above_hull_meV_per_atom": 54, "band_gap_eV": 4.19, "band_gap_with_spin_orbit_eV": 4.16, "magnetic_order": "none"}, "notes_on_the_results": {"on_the_method": {"known_error": "In our tests on crystals other than halides to which it gave 4 to 6 eV, HSE06 missed 14 measured band gaps by 0.4 eV on average, nearly always too narrow, and 28 edges of absorption by as much, either way."}}, "run_times": {"this_property": ["HSE06 single point with band energies, 2 runs (12 atoms): 12 s (25 k-points, bands at 1 k-point) and 21 s (75 k-points, bands at 3 k-points) on 16 vCPUs (AMD EPYC).", "HSE06+SOC single point with band energies (12 atoms, 25 k-points, bands at 1 k-point): 73 s on 16 vCPUs (AMD EPYC).", "Together these used 28 vCPU-minutes."]}}